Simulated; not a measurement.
{"material": "perovskite BaTiO₃ with 1 Ba vacancy and 1 O vacancy in 8 formula units, in the lowest arrangement found, stress-free", "wanted": "its permittivity, soft modes and gap, as a capacitor's dielectric", "series": ["perovskite ATiO₃ with 1 A vacancy and 1 O vacancy in 8 formula units, in the lowest arrangement found, stress-free: A changes", "perovskite BaMO₃ with 1 Ba vacancy and 1 O vacancy in 8 formula units, in the lowest arrangement found, stress-free: M changes"], "method": "Plane-wave PAW DFT in VASP 6.6.1 (a patched build, r10), at 0 K and without spin, in a neutral periodic cell, Ba₇Ti₈O₂₃. It has a cutoff of 600 eV, mostly the GW potentials, a correction for Pulay stress, and 8 k-points, moved a quarter of a step off Γ. The learned potential PET-MAD relaxed all 2 distinct arrangements of the added and missing atoms. It then searched for distortions from 35 shaken starts, and PBEsol relaxed its lowest 3 minima and went on from the lowest. Each functional relaxed the atoms and the lattice itself, and went on downhill wherever a vibration at Γ was unstable, alone or with a strain, whose stiffness was taken from the learned potential. So only distortions with this cell's period were tried. PBEsol then relaxed the cell again from forms in which some or all of its oppositely polarised chains of octahedra were made parallel. None ended in another form of this phase that was clearly lower. Force constants are by central differences: along all 111 directions in PBEsol, and along the soft and polar ones (18 in r²SCAN+rVV10 and 27 in the LDA) in the others, with PBEsol's between the rest. Optical permittivities and Born charges are by perturbation theory, which VASP doesn't have for meta-GGAs. So each permittivity that is labelled r²SCAN+rVV10 has that functional's structure and forces, but PBEsol's optical part and Born charges on that structure. For fields of 1 MV/cm, the atoms are relaxed at fixed strain under the field's forces on their zero-field Born charges, with the symmetry that the field leaves. Gaps are on a finer mesh through Γ. A hybrid's is for the r²SCAN+rVV10 structure, as PBEsol's gap there plus the hybrid's change from it on a coarse mesh. The dielectric-dependent hybrid is PBE0 with its share of exact exchange set to 1 over PBEsol's mean optical permittivity there.", "definitions": "Permittivities are relative and at fixed strain, for one domain with classical ions at 0 K, and have no part from moving walls, hopping defects or carriers. a, b and c are the conventional axes of the ideal perovskite structure, as this cell deforms them. Where it shears them, values along a, b and c are along the three perpendicular directions that lie nearest to them. A mean is a third of the trace. A numerical range is for every force constant being 0.1 eV/Å² stiffer or softer, and a permittivity is given as over a value where a direction that carries a dipole is too flat to resolve. The permittivity between two fields is the change in electric displacement over the change in field, each applied to the relaxed cell. An axis's soft mode is the lowest transverse vibration that gives at least a tenth of the ions' permittivity along it, or else the one that gives most. Where several give about a tenth, a slight change in the forces can change which that is. A negative frequency is an imaginary one. A polar distortion is one that allows a polarisation which the ions on their ideal sites wouldn't, and may be only a dopant's off-centring. Shifts are from the nearest ideal sites, less the anions' mean shift. Their polarisation has no part from the electrons, and includes that of the atoms that move around a dopant or vacancy, which isn't ferroelectricity. Space groups hold within 0.012 Å, and coordinations are Hoppe's effective ones. A cell's framework is the bonds of the cations on Ti's sites, up to 1.3 times each one's mean length. The cell counts as its phase while it keeps most of the ideal framework's bonds, gains few others, and keeps roughly its shape, so it may be tilted, distorted, or rebuilt around a dopant.", "known_errors": ["Against measurements, where the first method is judged by marks that were set beforehand. In these checks alone, a cell with any polar distortion counts as having a 1/ε of 0, since none of the measured crystals is ferroelectric.", "1/ε of titanates and KTaO₃ at room temperature, in r²SCAN+rVV10, PBEsol and the LDA: 5 values are off by a mean 46%, 61% and 32%, or with signs −43%, −61% and −12% (mark 20%). That misses. Scored again afterwards, with each polar cell's own permittivity: 5 values are off by a mean 36%, 42% and 32%, or with signs −33%, −41% and −12%.", "1/ε of rutile, titanates and BaZrO₃ under 50 K, in r²SCAN+rVV10, PBEsol and the LDA: 6 values are off by a mean 32%, 49% and 31%, or with signs −27%, −49% and −2.7% (mark 20%). That misses.", "1/ε between undoped oxides or their axes, in r²SCAN+rVV10, PBEsol and the LDA: 20 changes are off by 23%, 24% and 26% of their mean size (mark 50%); the sign is right in 20, 20 and 20 of 20 (mark 80%). That passes. Scored again afterwards, with each polar cell's own permittivity: 20 changes are off by 24%, 26% and 26% of their mean size; the sign is right in 20, 19 and 20 of 20.", "1/ε with doping or alloying, in rutile, perovskites and MgO, where Al in rutile has only a sign, in r²SCAN+rVV10, PBEsol and the LDA: 7 changes are off by 132%, 122% and 136% of their mean size (mark 50%); the sign is right in 8, 5 and 7 of 10 (mark 80%). That misses. Scored again afterwards, with each polar cell's own permittivity: 7 changes are off by 62%, 72% and 63% of their mean size; the sign is right in 8, 6 and 7 of 10.", "Whether a crystal, alloy or strained film is ferroelectric when cold, in r²SCAN+rVV10, PBEsol and the LDA: it's right in 17, 15 and 17 of 19 (mark 80%). That passes.", "SrTiO₃'s permittivity between ±1 MV/cm at room temperature, from a fit that is probably extrapolated, and which of two directions in rutile a field lowers more, in r²SCAN+rVV10, PBEsol and the LDA: 1 value is off by 39%, 54% and 17%, or with signs 39%, 54% and 17% (mark 30%); the sign is right in 1, 1 and 1 of 1 (mark 100%). That misses.", "Undoped oxides' soft modes at room temperature, in r²SCAN+rVV10, PBEsol and the LDA: 11 values are off by a mean 17%, 27% and 15%, or with signs −14%, −27% and −9% (mark 15%). That misses.", "Undoped oxides' lattice constants at room temperature, in r²SCAN+rVV10, PBEsol and the LDA: 12 values are off by a mean 0.2%, 0.3% and 1.2%, or with signs −0.2%, −0.3% and −1.2% (mark 0.5%). That passes.", "Undoped oxides' optical permittivity, which for the first method is PBEsol's on its structure, in r²SCAN+rVV10, PBEsol and the LDA: 7 values are off by a mean 15%, 16% and 15%, or with signs 15%, 16% and 15% (mark 10%). That misses.", "Undoped oxides' gaps, mostly optical ones, in HSE06, the dielectric-dependent hybrid, r²SCAN+rVV10, PBEsol and the LDA: 18 values are off by a mean 8%, 6%, 29%, 42% and 40%, or with signs −2.6%, 3.0%, −29%, −42% and −40% (mark 10%); 11 changes are off by 38%, 20%, 38%, 48% and 43% of their mean size (mark 50%); the sign is right in 10, 11, 10, 9 and 10 of 11 (mark 80%). That passes.", "A ferroelectric cell's permittivity is that of one frozen domain. So a dopant or strain that makes it more polar can lower it here, and yet raise it at room temperature, by bringing the Curie point nearer. No such permittivity has a check against measurements.", "A finer k-mesh moved a soft mode's force constant by up to 0.1 eV/Å² in rutile, anatase and SrTiO₃, which is about 3% of a permittivity of 100, and 30% of one of 1,000. Equivalent axes can differ by as much. Four cases were repeated whole on finer meshes, which moved their gaps by under 1%.", "In the first 63 repeats in Quantum ESPRESSO, with other potentials, PBEsol's 1/ε differed by a median 3%. Soft crystals differed more: KTaO₃'s permittivity was about 330 here and 2,500 there, and BaO's 109 and 75.", "A doped cell is one arrangement, and not an average over them. So the arrangement, and the cell's shape, can decide the sign of a change, and of a trend with the share.", "The learned potential slightly favours polar forms. Of the first 135 cells that were searched again from another seed, two ended lower, by 1 and 4 meV per formula unit. "], "doubts": ["Some of these results are doubtful; see the notes after them."], "static_permittivity_along_a_b_c": {"r²SCAN+rVV10": [76.8, 76.8, 21.6], "PBEsol": [89.2, 89.2, 24.3], "LDA": [145, 145, 32.0]}, "mean_static_permittivity": {"r²SCAN+rVV10": 58.4, "PBEsol": 67.5, "LDA": 108}, "principal_static_permittivities": {"r²SCAN+rVV10": [20.5, 65.9, 88.7], "PBEsol": [23.4, 77.1, 102], "LDA": [29.4, 141, 153]}, "optical_permittivity_along_a_b_c": {"PBEsol on the r²SCAN+rVV10 structure": [5.94, 5.94, 5.26], "PBEsol": [6.0, 6.0, 5.34], "LDA": [6.23, 6.23, 5.59]}, "along b (the most polarisable axis in PBEsol)": {"static_permittivity's_numerical_range": {"r²SCAN+rVV10": [74.4, 79.5], "PBEsol": [85.9, 92.7], "LDA": [135, 158]}, "permittivity_between_fields_of_±1_MV_per_cm": {"r²SCAN+rVV10": 212, "PBEsol": 213, "LDA": 178}, "polarisation_gained_in_each_field_uC_per_cm2": {"r²SCAN+rVV10": [24.58, 12.83], "PBEsol": [24.35, 13.19], "LDA": [24.27, 7.05]}, "energy_stored_in_each_field_J_per_cm3": {"r²SCAN+rVV10": [15.04, 4.28], "PBEsol": [13.81, 3.66], "LDA": [11.25, 3.03]}}, "soft_mode_along_a_b_c_per_cm": {"r²SCAN+rVV10": [192, 192, 168], "PBEsol": [152, 152, 150], "LDA": [70, 70, 163]}, "its_share_of_the_ions'_permittivity": {"r²SCAN+rVV10": [0.16, 0.16, 0.18], "PBEsol": [0.15, 0.15, 0.14], "LDA": [0.21, 0.21, 0.22]}, "the_cell's_lowest_and_highest_optical_vibration_per_cm": {"PBEsol": [88, 856]}, "gap_eV": {"r²SCAN+rVV10": 2.45, "PBEsol": 2.04, "LDA": 1.99, "HSE06": 3.59, "dielectric-dependent hybrid": 3.65}, "dielectric-dependent_hybrid's_share_of_exact_exchange": 0.175, "space_group": {"r²SCAN+rVV10": "Cm, with a polar distortion", "PBEsol": "Cm, with a polar distortion", "LDA": "Cm, with a polar distortion"}, "a_b_c_A": {"r²SCAN+rVV10": [3.949, 3.949, 4.093], "PBEsol": [3.938, 3.938, 4.07], "LDA": [3.906, 3.906, 4.003]}, "angles_deg": {"r²SCAN+rVV10": [89.8, 89.8, 90.1], "PBEsol": [89.8, 89.8, 90.1], "LDA": [89.9, 89.9, 90.1]}, "volume_per_formula_unit_A3": {"r²SCAN+rVV10": 63.83, "PBEsol": 63.11, "LDA": 61.07}, "mean_polar_shift_of_Ti_along_a_b_c_A": {"r²SCAN+rVV10": [-0.036, -0.036, -0.135], "PBEsol": [-0.035, -0.035, -0.129], "LDA": [-0.051, -0.051, -0.1]}, "polarisation_of_the_ions'_shifts_by_formal_charges_uC_per_cm2": {"r²SCAN+rVV10": 18.3, "PBEsol": 17.8, "LDA": 16.4}, "mean_angle_at_the_anions_that_join_octahedra_deg": {"r²SCAN+rVV10": 170.2, "PBEsol": 170.2, "LDA": 170.4}, "what_explains_them_in_r²SCAN+rVV10": {"by_element": {"Ba": {"mean_bond_A": 2.807, "shortest_bond_A": 2.7, "coordination": 11.2, "largest_shift_A": 0.14, "mean_PBEsol_born_charge_along_a_b_c_e": [2.66, 2.66, 2.94]}, "Ti": {"mean_bond_A": 1.928, "shortest_bond_A": 1.801, "coordination": 4.8, "largest_shift_A": 0.27, "mean_PBEsol_born_charge_along_a_b_c_e": [6.49, 6.49, 5.06]}, "O": {"largest_shift_A": 0.23, "mean_PBEsol_born_charge_along_a_b_c_e": [-3.07, -3.07, -2.66]}}, "framework's_bonds": {"ideal": 46, "lost": 0, "new": 0}, "cations_on_the_sites_beside_each_anion_vacancy": ["Ti Ti"], "valence_edge": {"over_the_mean_potential_at_the_oxygen_cores_eV": 122.36, "elements'_shares": {"O": 0.99}}, "conduction_edge": {"over_the_mean_potential_at_the_oxygen_cores_eV": 124.81, "elements'_shares": {"Ti": 0.91, "O": 0.07}}}, "changes": {"from": "perovskite BaTiO₃, stress-free", "1000 over the mean static permittivity": {"r²SCAN+rVV10": -3.4, "PBEsol": -3.1, "LDA": -1.9, "methods_agree_on_the_sign": "yes"}, "the permittivity between fields of ±1 MV/cm along the most polarisable axis": {"r²SCAN+rVV10": 158.6, "PBEsol": 146.6, "LDA": -81.0, "methods_agree_on_the_sign": "no"}, "the gap, in eV": {"r²SCAN+rVV10": -0.3, "PBEsol": -0.28, "LDA": -0.14, "HSE06": -0.28, "dielectric-dependent hybrid": -0.23, "methods_agree_on_the_sign": "yes"}}, "r²SCAN+rVV10_structure": {"cell_A": [[7.898, -0.008, 0.017], [-0.008, 7.898, 0.017], [0.017, 0.017, 8.186]], "fractional_positions": {"Ba": "0.9900 0.0032 0.9949; 0.9933 0.0062 0.4962; 0.9950 0.4950 0.9973; 0.9931 0.4931 0.4921; 0.5047 0.0047 0.4994; 0.5032 0.4900 0.9949; 0.5062 0.4933 0.4962", "Ti": "0.2506 0.2361 0.2318; 0.2450 0.2563 0.7347; 0.2517 0.7517 0.2219; 0.2615 0.7615 0.7777; 0.7395 0.2395 0.2306; 0.7363 0.2363 0.7461; 0.7361 0.7506 0.2318; 0.7563 0.7450 0.7347", "O": "0.2486 0.2517 0.0123; 0.0054 0.2511 0.2522; 0.2515 0.9971 0.2700; 0.2507 0.2529 0.5121; 0.0054 0.2492 0.7575; 0.2448 0.9887 0.7306; 0.2520 0.7520 0.0002; 0.0150 0.7550 0.2598; 0.2550 0.5150 0.2598; 0.0044 0.7484 0.7444; 0.2484 0.5044 0.7444; 0.7531 0.2531 0.0079; 0.5027 0.2560 0.2575; 0.7560 0.0027 0.2575; 0.7505 0.2505 0.5158; 0.5003 0.2533 0.7514; 0.7533 0.0003 0.7514; 0.7517 0.7486 0.0123; 0.4971 0.7515 0.2700; 0.7511 0.5054 0.2522; 0.7529 0.7507 0.5121; 0.4887 0.7448 0.7306; 0.7492 0.5054 0.7575"}}, "notes_on_the_results": {"doubts": ["In r²SCAN+rVV10, PBEsol and the LDA a field of 1 MV/cm seems to switch the cell to another polarisation or form, which may even lie slightly lower, so the permittivity between the fields includes that jump, and may not be reversible.", "In r²SCAN+rVV10, PBEsol and the LDA the cell is polar, so its permittivity may be a frozen ferroelectric's, and far from that at room temperature."]}, "run_times": ["a search with the learned potential PET-MAD, 3 runs (20 to 38 atoms): 63 to 399 s each on 16 vCPUs (AMD EPYC).", "PBEsol relaxation in VASP, 16 runs (38 atoms): 348 to 1,370 s each on 32 vCPUs (AMD EPYC, Intel Xeon).", "PBEsol forces on displaced atoms in VASP, 7 runs (38 atoms): 1,433 to 2,827 s each on 32 vCPUs (AMD EPYC, Intel Xeon).", "r²SCAN+rVV10 relaxation in VASP, 2 runs (38 atoms): 991 to 1,783 s each on 32 vCPUs (AMD EPYC).", "PBEsol permittivity and Born charges by perturbation theory in VASP, 2 runs (38 atoms): 1,284 to 2,505 s each on 32 vCPUs (AMD EPYC).", "r²SCAN+rVV10 forces on displaced atoms in VASP, 7 runs (38 atoms): 763 to 2,279 s each on 32 vCPUs (AMD EPYC, Intel Xeon).", "r²SCAN+rVV10 relaxation under constant forces in VASP, 9 runs (38 atoms): 1,299 to 2,238 s each on 32 vCPUs (AMD EPYC, Intel Xeon).", "PBEsol relaxation under constant forces in VASP, 3 runs (38 atoms): 295 to 1,208 s each on 32 vCPUs (AMD EPYC).", "LDA relaxation in VASP, 2 runs (38 atoms): 493 to 1,315 s each on 32 vCPUs (AMD EPYC).", "LDA forces on displaced atoms in VASP, 4 runs (38 atoms): 620 to 1,959 s each on 32 vCPUs (AMD EPYC).", "LDA permittivity and Born charges by perturbation theory in VASP (38 atoms): 1,964 s on 32 vCPUs (Intel Xeon).", "LDA relaxation under constant forces in VASP, 3 runs (38 atoms): 308 to 1,349 s each on 32 vCPUs (AMD EPYC, Intel Xeon).", "r²SCAN+rVV10 levels on a fine mesh in VASP (38 atoms): 1,043 s on 32 vCPUs (AMD EPYC).", "PBEsol levels on a fine mesh in VASP, 2 runs (38 atoms): 585 to 634 s each on 32 vCPUs (AMD EPYC).", "LDA levels on a fine mesh in VASP (38 atoms): 647 s on 32 vCPUs (AMD EPYC).", "HSE06 single point in VASP, 3 runs (20 to 38 atoms): 410 to 1,093 s each on 32 vCPUs (AMD EPYC).", "dielectric-dependent hybrid single point in VASP (38 atoms): 916 s on 32 vCPUs (AMD EPYC).", "PBEsol relaxation in VASP, 8 runs (20 to 24 atoms): 166 to 577 s each on 16 vCPUs (AMD EPYC, Intel Xeon).", "PBEsol forces on displaced atoms in VASP, 10 runs (20 to 24 atoms): 512 to 931 s each on 16 vCPUs (AMD EPYC, Intel Xeon).", "r²SCAN+rVV10 relaxation in VASP, 2 runs (20 to 24 atoms): 628 to 1,492 s each on 16 vCPUs (AMD EPYC).", "PBEsol permittivity and Born charges by perturbation theory in VASP, 2 runs (20 to 24 atoms): 1,120 to 1,226 s each on 16 vCPUs (AMD EPYC, Intel Xeon).", "r²SCAN+rVV10 forces on displaced atoms in VASP, 4 runs (20 to 24 atoms): 716 to 859 s each on 16 vCPUs (AMD EPYC, Intel Xeon).", "LDA relaxation in VASP, 2 runs (20 to 24 atoms): 174 to 877 s each on 16 vCPUs (AMD EPYC, Intel Xeon).", "LDA forces on displaced atoms in VASP, 2 runs (20 to 24 atoms): 286 to 547 s each on 16 vCPUs (AMD EPYC, Intel Xeon).", "PBEsol levels on a fine mesh in VASP, 2 runs (20 to 24 atoms): 291 to 295 s each on 16 vCPUs (AMD EPYC)."]}